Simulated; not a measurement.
{"formula": "NiSnCl6", "space_group": "P-31c", "property": "Mössbauer parameters", "of": {"nucleus": "119Sn"}, "method": {"name": "r²SCAN+rVV10", "program": "dft", "known_error": "In our tests its isomer shifts missed 27 measured ones by 0.12 mm/s on average, and its splittings were typically a quarter off, and too large for tin(II)."}, "notes": ["The parameters are for atoms at rest. Velocities are for the γ ray of 23.87 keV. They are calculated without the U, on the structure and in the magnetic order that r²SCAN+U+rVV10 gave. The splitting has the sign of eQVzz, for the excited level's tabulated quadrupole moment Q of −132 mb (Stone, IAEA, INDC(NDS)-0833, 2021).", "The hyperfine field rests on the calculated magnetic order, leaves out its orbital and dipolar parts, and isn't given as a value. At Sb in Pd₂MnSb it was 15% too large (Phys. Rev. C 13, OSTI 7362589).", "The isomer shift is against CaSnO₃ or SnO₂, from the density at the nucleus by a straight line that is fitted to the measured shifts of 27 sites. How well it ranks similar crystals hasn't been tested.", "Spin–orbit coupling is left out, which can move the gradients at and beside Sn. In our tests it moved some heavy elements' by next to nothing, and Bi's in Bi₂Se₃ by over half.", "The gradients are those of the magnetic state, whose order, uneven filling of the orbitals or slight distortion can give a site a gradient or an asymmetry that the structure's symmetry forbids.", "The remaining notes are on the crystal's structure and ground state.", "In our tests on five chlorides and bromides, the gap in r²SCAN with a U was up to 1.5 eV too narrow.", "r²SCAN+U+rVV10 can choose the wrong magnetic order, or give one to a crystal that really has none."], "structure": {"cell": {"a": 6.148, "c": 11.67}, "sites": [["Ni", "2a", 0, 0, 0.25], ["Sn", "2c", "1/3", "2/3", 0.25], ["Cl", "12i", 0.0158, 0.3285, 0.1312]], "relaxed_in": "r²SCAN+U+rVV10 (U = 2.4 eV on Ni)", "starting_structure": "a calculated one, made by putting other elements into a structure from the Materials Project or the Crystallography Open Database and relaxing it with the learned potential PET-OMat"}, "values": {"sites": {"Sn": {"isomer_shift_mm_per_s": 0.75, "quadrupole_splitting_mm_per_s": -0.09, "Vzz_1e21_V_per_m2": 1.12, "asymmetry": 0, "Vzz_axis": "along c", "contact_hyperfine_field_T": null}}}, "ground_state": {"method": "r²SCAN+U+rVV10", "program": "dft", "energy_above_hull_meV_per_atom": 0, "magnetic_order": "antiferromagnetic"}, "notes_on_the_results": {"notes": ["At Sn the calculation gives a contact hyperfine field of size 8.7 T.", "By Löwdin's projections, Sn's valence shell holds 1.07 s and 1.76 p electrons, of which the p orbital along the axis of Vzz holds 0.58 electrons, and the two across it 0.59 each on average. These counts move charge from anions to cations, so they compare only between sites with like neighbours, and to about 0.03 electron. In our tests an imbalance of under 0.2 electron followed the gradient poorly. In a few test crystals an s electron was worth about +3.6 mm/s of shift, and a p electron −0.4."]}, "run_times": {"this_property": ["r²SCAN+rVV10 single point (16 atoms, 32 k-points, spin-polarised): 25 s on 4 vCPUs (Intel Xeon).", "r²SCAN+rVV10 single point (16 atoms, 144 k-points, spin-polarised): 10 s on 16 vCPUs (AMD EPYC).", "r²SCAN+rVV10 single point with electric field gradients (16 atoms, 144 k-points, spin-polarised): 50 s on 16 vCPUs (Intel Xeon).", "r²SCAN+rVV10 single point (16 atoms, 144 k-points, spin-polarised): 55 s on 16 vCPUs (Intel Xeon).", "Together these used 32 vCPU-minutes."]}}